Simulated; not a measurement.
{"formula": "Sr3Pd4Bi2", "space_group": "C2/m", "property": "relaxed structure and formation energy", "method": {"name": "r²SCAN+rVV10", "program": "dft"}, "notes": ["A learned potential took the relaxation's first steps, and DFT finished it. No distortion of lower symmetry was looked for, except any that an order of spins or orbitals brings, so the crystal may be unstable against one.", "The values with spin–orbit coupling rest on a further run, with no atom moved. All the others leave it out. In our tests on four compounds of Pb, formation energies lay 0.12 eV per atom below measured enthalpies on average without the coupling, and 0.03 below with it.", "The hull is built from a list of measured and predicted phases of these elements, in the same method. Most of those were relaxed by a learned potential and then loosely by DFT, which in a few left the potential's cell as it was.", "In our tests the cohesive energies of 22 transition metals missed by 0.4 eV per atom on average, and a compound carries its elements' errors in proportion.", "Without spin–orbit coupling, which lowers free atoms of Tl, Pb, Bi and Po, the cohesive energy is too high.", "The states at the Fermi level are averaged over about 0.1 eV.", "A label such as Sr1 counts that element's sites, in the structure's order.", "The formation energy is relative to fcc Sr (ferromagnetic in r²SCAN+rVV10, unlike the real metal; the moments lower that metal by about 8 meV per Sr atom), fcc Pd (ferromagnetic in r²SCAN+rVV10, unlike the real metal; the moments lower that metal by about 10 meV per Pd atom) and rhombohedral Bi.", "Our list of phases has no other structure of this formula, so none was compared."], "structure": {"cell": {"a": 10.851, "b": 4.71, "c": 9.059, "beta": 96.72}, "sites": [["Sr", "2a", 0, 0, 0], ["Sr", "4i", 0.3705, 0, 0.6158], ["Pd", "4i", 0.0795, 0, 0.6273], ["Pd", "4i", 0.2592, 0, 0.9137], ["Bi", "4i", 0.33, 0, 0.2194]], "relaxed_in": "r²SCAN+rVV10", "before_relaxation": {"source": "a calculated one from the Alexandria database", "space_group": "C2/m", "cell": {"a": 11.026, "b": 4.779, "c": 9.18, "beta": 97.27}, "sites": [["Sr", "2a", 0, 0, 0], ["Sr", "4i", 0.3724, 0, 0.6153], ["Pd", "4i", 0.0807, 0, 0.6268], ["Pd", "4i", 0.262, 0, 0.9136], ["Bi", "4i", 0.3275, 0, 0.2198]]}}, "values": {"formation_energy_eV_per_atom": -0.713, "energy_above_hull_meV_per_atom": 60, "cohesive_energy_eV_per_atom": 3.9, "band_gap_eV": 0.0, "states_at_fermi_level_per_eV_per_atom": 0.2, "unenhanced_sommerfeld_coefficient_mJ_per_K2_per_mol_of_atoms": 0.47, "density_g_per_cm3": 7.99, "volume_Å3_per_atom": 25.55, "magnetic_order": "none", "formation_energy_with_spin_orbit_eV_per_atom": -0.684, "band_gap_with_spin_orbit_eV": 0.0, "states_at_fermi_level_with_spin_orbit_per_eV_per_atom": 0.22, "dimensions_of_bonding": 3, "is_polar": false, "nearest_neighbours_Å": {"Pd–Pd": 2.71, "Pd–Bi": 2.77, "Sr–Pd": 3.01}, "neighbours": {"Sr1": "8 Pd (2 at 3.01, 4 at 3.54 and 2 at 3.58 Å, the nearest two 180° apart) and 6 Bi (4 at 3.71 and 2 at 3.89 Å)", "Sr2": "6 Pd at 3.08 to 3.31 Å, 4 Bi (1 at 3.41, 1 at 3.57 and 2 at 3.64 Å) and 3 Sr (1 at 3.70 and 2 at 3.94 Å)", "Pd1": "2 Pd at 2.71 and 3.06 Å, 2 Bi at 2.85 Å and 6 Sr at 3.17 to 3.58 Å", "Pd2": "3 Bi (2 at 2.77 and 1 at 2.79 Å), 3 Pd (2 at 2.85 and 1 at 3.06 Å) and 4 Sr (1 at 3.01, 1 at 3.08 and 2 at 3.54 Å)", "Bi": "5 Pd (2 at 2.77, 1 at 2.79 and 2 at 2.85 Å) and 7 Sr at 3.41 to 3.89 Å [distorted icosahedron]"}, "lowest_mixture_of_other_formulas": [{"formula": "SrPdBi", "space_group": "Pnma", "share_of_atoms": 0.667, "formation_energy_eV_per_atom": -0.833, "structure_is_by_analogy": true}, {"formula": "SrPd2", "space_group": "Fd-3m", "share_of_atoms": 0.333, "formation_energy_eV_per_atom": -0.652, "structure_is_from": "the Materials Project"}], "energy_above_that_mixture_meV_per_atom": 60}, "notes_on_the_results": {"notes": ["No lower state came from starting with parallel spins.", "Its electrons could fill whole bands, but these overlap the next by at least 1.44 eV."], "on_the_method": {"known_error": "On compounds with a large volume per atom in our tests, it missed measured formation enthalpies by 0.06 eV per atom and volumes by 1.7% on average. Its competing phases and elements may have used any of our builds. Put on one zero, their energies agreed within 0.13 meV per atom in nine of ten, but about one magnetic run in fifty ended in another state."}}, "run_times": {"relaxation_and_ground_state": ["The learned potential PET-MAD, first guess at the structure, which DFT may not use (9 atoms): 10 s on 4 vCPUs (AMD EPYC).", "r²SCAN+rVV10 single point, 2 runs (9 atoms): 13 s (160 k-points, light settings) and 14 s (50 k-points, spin-polarised) on 4 vCPUs (AMD EPYC).", "r²SCAN+rVV10 single point, 3 runs (9 atoms): from 6 s (160 k-points, spin-polarised, light settings) to 14 s (432 k-points) on 16 vCPUs (AMD EPYC), summing to 30 s.", "r²SCAN+rVV10 relaxation, 2 runs (9 atoms): 15 s (192 k-points, 5 steps) and 24 s (432 k-points, 4 steps) on 16 vCPUs (AMD EPYC).", "r²SCAN+rVV10 single point with band energies (9 atoms, 200 k-points, bands at 264 k-points): 24 s on 16 vCPUs (AMD EPYC).", "r²SCAN+rVV10 single point with density of states (9 atoms, 98 k-points, 784-point k-mesh for the density of states): 12 s on 16 vCPUs (AMD EPYC).", "r²SCAN+rVV10+SOC single point with density of states (9 atoms, 98 k-points, 784-point k-mesh for the density of states): 42 s on 16 vCPUs (AMD EPYC).", "Together these used 42 vCPU-minutes."]}}